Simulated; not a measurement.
{"formula": "YZnIn", "space_group": "P-6m2", "property": "optical response and colour of a metal", "method": {"name": "r²SCAN", "program": "dft", "known_error": "In our tests on 21 metals, its reflectance near 633 nm missed the measured one by 4 percentage points in the median, but by 19 to 28 in copper, TiN and AuAl₂, and in an earlier test by 38 in VN."}, "notes": ["The spectrum is that of independent particles, without local fields or spin–orbit coupling. The free electrons' damping isn't calculated, but taken as 0.1 eV. The transitions between bands are smeared by 0.1 eV, and their lifetimes, which would smooth peaks and dips, are left out.", "A reflectance is a flat surface's at normal incidence, and the colour is that of its mirror reflection in daylight. They and ε are means over polarisations. The film is free-standing and has that mean ε, and the sunlight is AM1.5G. The sphere is far smaller than the wavelength, and a value for a range is a mean over photon energy. The dip is the lowest clear local minimum from 390 to 750 nm, and its place is only rough.", "These are the figures of the magnetic order that is given, and can change much with that order. The plasma energy and colour can be far off if the moments are false.", "The lowest plasmon is taken as the first energy at which ε₁ rises through zero with an ε₂ under 2, or under 5 if that zero is sharp. The strongest peak of energy loss can lie far higher. Over 8 eV ε₁ often grazes zero, so the plasmon can be many eV wide, and another zero could have counted. Its energy hasn't been tested against measurement."], "caution": "The crystal's structure or ground state is in some doubt; see the notes after the results.", "structure": {"cell": {"a": 4.629, "c": 3.65}, "sites": [["Y", "1a", 0, 0, 0], ["Zn", "1d", "1/3", "2/3", 0.5], ["In", "1f", "2/3", "1/3", 0.5]], "relaxed_in": "r²SCAN", "starting_structure": "a calculated one from the Alexandria database"}, "values": {"unscreened_plasma_energy_of_free_electrons_eV": 4.88, "least_unscreened_plasma_energy_over_polarisations_eV": 4.55, "polarisation_of_plasmon_and_onset": "along c", "lowest_plasmon_eV": 12.96, "interband_onset_eV": null, "reflectance_percent": {"450 nm": 47, "550 nm": 44, "633 nm": 45, "650 nm": 47}, "permittivity_at_633_nm": {"ε1": 0.14, "ε2": 12}, "dip_in_reflectance": {"wavelength_nm": 590, "reflectance_percent": 42}, "interband_ε2": {"0.5 eV": 36, "0.75 eV": 15, "1 eV": 13, "1.25 eV": 20, "1.5 eV": 24, "2 eV": 12, "3 eV": 14, "5 eV": 7.3}, "colour_CIELAB": {"L*": 72, "a*": 1, "b*": -3, "C*": 3}, "sunlight_absorbed_by_an_opaque_piece_percent": 46, "daylight_through_a_10_nm_film_percent": 33, "width_of_hyperbolic_range_eV": 0.0, "absorption_of_a_small_sphere_in_water_um2_per_um3": {"400 to 700 nm": 16, "700 to 1350 nm": 6.5}, "mean_interband_ε2_from_800_to_2500_nm": 20}, "ground_state": {"method": "r²SCAN", "program": "dft", "energy_above_hull_meV_per_atom": 56, "magnetic_order": "ferromagnetic", "kind_of_order_is_decided_in_this_method": false}, "notes_on_the_results": {"notes": ["The free electrons' plasma energy is 4.88 eV (4.6 across c and 5.5 along c). The plasmon is given for light polarised along c, where the crystal conducts best. That polarisation's ε₁ first rises through zero at 2.35 eV, but with an ε₂ of 12 that is too damped to count as a plasmon. The lowest zero that is sharp, or has little loss, is the plasmon at 12.96 eV.", "Up to 8 eV, the mean ε₂ of the transitions between bands has local peaks of 35 at 0.5 eV, 24 at 1.4 eV, 15 at 2.6 eV and 2.6 at 7.7 eV. For light polarised along c, the ε₂ of the transitions between bands is already over 1 at 0.3 eV, the lowest energy that is looked at, so no onset is given. A clear window, in which it stays under 1 just above the plasmon, is looked for only where the plasmon lies under 5 eV.", "At 633 nm, by axis, ε is 0.76 + 12i across c and −1.1 + 14i along c. Depending on the polarisation, it reflects 43% across c and 49% along c, a contrast of 6 points.", "The absorption of a small sphere of it in water has no strong, clear peak between 0.5 and 5 eV, but rises to 68 μm² per μm³ by 5 eV. The sphere's plasmon needs ε₁ near −3.5 and a small ε₂.", "From 2.59 eV to 4.07 eV, ε₁ is negative for one polarisation and positive for another, and that is the widest of several such stretches. But to count as hyperbolic it has to be larger in size than ε₂ in both, and no such range is 0.05 eV wide. Within that stretch it comes nearest at 3.52 eV, where ε is 2.4 + 14i across c and −2.2 + 13i along c.", "The remaining notes are on the crystal's structure and ground state.", "The crystal lies 56 meV per atom above another structure of this formula, one built by analogy with a form of ErZnGa, in space group P6_3mc.", "The magnetic order is undecided, since the lowest states are too close to rank with confidence. DFT often gives a metal weak moments that the real one lacks, so this one's may not be real."]}, "run_times": {"this_property": ["r²SCAN single point with independent-particle optics (3 atoms, 4,050 k-points, 44 bands, k·p interpolation between the k-points, spin-polarised): 2.9 min on 4 vCPUs (Intel Xeon)."]}}